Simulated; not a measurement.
{"formula": "Rb2CuVS4", "space_group": "Fddd", "property": "effective masses", "method": {"name": "r²SCAN+rVV10 without spin–orbit coupling or phonons, as the bare bands' conductivity masses, averaged over each edge's carriers at 300 K", "program": "The DFT code and BoltzTraP2 26.3.1"}, "notes": ["A carrier's mass is the harmonic mean over directions.", "The distance to the next band is the least at one k-point, among the states within 0.1 eV of the edge.", "Coordinates of k are in the reciprocal axes of the conventional cell.", "The remaining notes are on the crystal's structure and ground state.", "r²SCAN+rVV10 puts Cu's and Ag's filled d levels too high, so such a compound's gap is typically 0.6 to 1.1 eV too narrow, and can close."], "caution": "Some of these results are doubtful; see the notes after them.", "structure": {"origin_choice": 2, "cell": {"a": 5.405, "b": 13.221, "c": 23.186}, "sites": [["Rb", "16g", 0.125, 0.125, 0.4462], ["Cu", "8a", 0.125, 0.125, 0.125], ["V", "8b", 0.125, 0.125, 0.625], ["S", "32h", 0.1073, 0.2801, 0.9286]], "relaxed_in": "r²SCAN+rVV10", "starting_structure": "a measured one from the Crystallography Open Database"}, "values": {"electron_mass_mₑ": 3.7, "electron_masses_by_direction_mₑ": {"along a": 2.1, "along b": 3.7, "along c": 15}, "electron_density_of_states_mass_mₑ": 5.0, "effective_density_of_conduction_states_at_300_K_per_cm3": 2.8e+20, "conduction_bottom_at": "near k = (0, 0, 0.5)", "distance_to_the_next_conduction_band_eV": 0.0, "hole_mass_mₑ": 2.2, "hole_masses_by_direction_mₑ": {"along a": 0.92, "along b": 4.5, "along c": 40}, "hole_density_of_states_mass_mₑ": 6.1, "effective_density_of_valence_states_at_300_K_per_cm3": 3.8e+20, "valence_top_at": "near k = (0.51, 0, 0.26)", "distance_to_the_next_valence_band_eV": 0.0}, "ground_state": {"method": "r²SCAN+rVV10", "program": "dft", "energy_above_hull_meV_per_atom": 0, "magnetic_order": "none"}, "notes_on_the_results": {"on_the_method": {"known_error": "We have no test on bands as narrow as its electrons', whose masses depend strongly on the functional, and whose real carriers often hop as small polarons, while in our tests the holes' masses of nine semiconductors were 13% off HSE06's."}}, "run_times": {"this_property": ["r²SCAN+rVV10 single point with band energies, 5 runs (16 atoms, 20 k-points): from 10 s (bands at 42 k-points) to 28 s (bands at 320 k-points) on 16 vCPUs (AMD EPYC), summing to 1.9 min.", "r²SCAN+rVV10 single point with band energies (16 atoms, 20 k-points, bands at 2 k-points): 14 s on 4 vCPUs (AMD EPYC).", "BoltzTraP2, band interpolation and Boltzmann transport (16 atoms, 10 bands, 485 irreducible k-points): 5 s on 4 vCPUs (Intel Xeon).", "Together these used 31 vCPU-minutes."]}}